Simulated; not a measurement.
{"formula": "Li2FeSiO4", "space_group": "Pnma", "property": "band gap and magnetic moments under pressure", "method": {"name": "r²SCAN+U (U = 2.5 eV on Fe), from cells of slightly less and more volume with the shape and atoms relaxed, at 0 K", "program": "dft", "known_error": "In our tests of r²SCAN on nine mostly stiff crystals without moments, the gap's dE/d ln V was on average 1.0 eV from the measured one and its dE/dP 7 meV per GPa, though a soft crystal's error per GPa can be many times that, and those tests say nothing of a magnet's slopes."}, "notes": ["The remaining notes are on the crystal's structure and ground state.", "In our tests on oxides, the gap in r²SCAN with a U missed measured ones by 0.5 eV on average, and was about as often too wide as too narrow.", "r²SCAN+U can choose the wrong magnetic order, or give one to a crystal that really has none."], "caution": "The crystal's structure or ground state is in some doubt; see the notes after the results.", "structure": {"cell": {"a": 10.585, "b": 6.304, "c": 5.025}, "sites": [["Li", "8d", 0.169, 0.0056, 0.2085], ["Fe", "4c", 0.4167, 0.25, 0.2978], ["Si", "4c", 0.0836, 0.25, 0.6955], ["O", "4c", 0.0912, 0.25, 0.3699], ["O", "4c", 0.435, 0.25, 0.7179], ["O", "8d", 0.1561, 0.0389, 0.8092]], "relaxed_in": "r²SCAN+U (U = 2.5 eV on Fe)", "starting_structure": "a calculated one from the Materials Project"}, "values": {"gap_slope_with_pressure_meV_per_GPa": 33.8, "gap_slope_with_log_volume_eV": -2.7, "least_direct_gap_slope_with_log_volume_eV": -2.7, "log_moment_slope_with_log_volume": 0.06, "hydrostatic_bulk_modulus_GPa": 79.7}, "ground_state": {"method": "r²SCAN+U", "program": "dft", "energy_above_hull_meV_per_atom": 6, "band_gap_eV": 3.11, "magnetic_order": "antiferromagnetic"}, "notes_on_the_results": {"notes": ["With 2% less and more volume (steps of 0.02 in ln V), and the shape and atoms relaxed, in the same magnetic order, the pressure changes by +1.64 and −1.55 GPa, which is a bulk modulus of 79.7 GPa. Each 1% of volume changes a by 0.36%, b by 0.04% and c by 0.59%.", "The r²SCAN+U gap changes by +55 meV when squeezed and by −53 meV when stretched, so dE/d ln V is −2.70 eV and dE/dP is 33.8 meV per GPa.", "The gap stays direct, so the least direct gap has nearly the same slope.", "The integral of the spin density's size, which is 0.50 μB per atom, changes by −0.13% when squeezed and by +0.13% when stretched, so d ln m/d ln V is 0.06.", "The remaining notes are on the crystal's structure and ground state.", "The crystal lies 6 meV per atom above another structure of this formula, one from the Materials Project in space group Pnma too but with its atoms arranged differently.", "The lowest calculated mixture of competing phases rests on the fitted energy of Fe, with which that metal's compounds are usually off by 0.1 eV for each of its atoms, and seldom by over 0.3. Alloys and other metal-rich compounds of Fe are left out in r²SCAN+U, and one of them might lower the mixture."]}, "run_times": {"this_property": ["r²SCAN+U relaxation in a fixed cell, 9 runs (64 atoms, 60 k-points, spin-polarised): from 47 s (3 steps) to 3.2 min (5 steps) on 16 vCPUs, summing to 14 min.", "r²SCAN+U single point with band energies, 3 runs (64 atoms, 60 k-points, bands at 39 k-points, spin-polarised): 1.7 to 2.5 min each on 16 vCPUs (Intel Xeon), summing to 6.0 min.", "Together these used 5.3 vCPU-hours."]}}